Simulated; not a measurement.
{"series": "Ta through openings in monolayer h-BN", "what_changes": "the opening", "about": "These values are gathered from the members' own records, and the series may have further members that aren't given here. A pair of members is compared in the methods that have both. The methods disagree on it if two put it in opposite orders, each by more than any stated margin, and it's otherwise too close to tell if one is within that margin. Signs are counted likewise. A percentage is null where the mean size is within the margin. Agreement between methods doesn't show that they're right.", "quantities": [{"quantity": "the barrier for one neutral atom to pass through, from where it lands on the upper face (0 where it falls into the opening; a low one can hide a deep trap, as it leaves out the energy to get away), in eV", "methods_and_checks": ["Plane-wave PAW DFT in our DFT code, on a neutral, free-standing sheet. r²SCAN+rVV10 (in TaS₂ and NbS₂, rev-vdW-DF2) relaxed the minima and paths, which the learned potential PET-MAD-S 1.6 proposed, and the other functionals are single points at its structures. The barriers are unchecked, as we found no measured one for a metal's passage through a known opening. Against related measurements, mostly on supported sheets or bulk crystals, r²SCAN+rVV10 missed two of our marks. Taking a top under the free atom's energy plus 0.3 eV as passable, it gave 4 of 5 reported outcomes (3 of them inferred with DFT's help), but not the only one that was blocked, Au at bilayer silica. For K on graphene it gave a binding 46% (0.46 eV) stronger, and a height just over 7% lower, than those on graphite, against marks of 25% and 7%. It met our marks on 6 bond lengths in graphene's holes (1.2% off on average; 4 are EXAFS fits of N-doped carbon powders) and on adatoms' sites and magnetism (5 of 6 right, but not Co's site). The search can miss a lower path or minimum. A second one, with other random starts and twice the effort, moved 5 of 58 random cases' barriers by over 0.1 eV: one down by 0.4 eV (53%), and four up by 8 to 14%. Another learned potential led DFT to a barrier over 0.1 eV lower in 2 of 27 (by 4 to 5%), and to such a deeper minimum in 1 of 28 (by 7% of its binding). Cells about twice as large moved 10 barriers by 0.05 eV on average (1.5% of their mean, but 45% of the smallest), and their binding energies by up to 7%, though the cases that depend most on the k-mesh weren't among them. In 4 cases VASP, on the same structures, differed by up to 0.02 eV in the barrier (at most 8%) and up to 0.13 eV in the binding energy (29% of that one)."], "members": [{"member": "a 21.8° tilt boundary of pentagons and heptagons, with B–B bonds", "r²SCAN+rVV10": 2.06, "HSE06+rVV10": 1.97, "rev-vdW-DF2": 2.05, "RPBE": 2.17}, {"member": "a 21.8° tilt boundary of pentagons and heptagons, with N–N bonds", "note": "A trap lies on the path, out of which the atom has to climb about 4.1 eV in r²SCAN+rVV10, more than the barrier from above. On the way from below the atom meets a trap, out of which it has to climb about 4.8 eV in r²SCAN+rVV10, more than the barrier from that side.", "r²SCAN+rVV10": 0.95, "HSE06+rVV10": 1.09, "rev-vdW-DF2": 0.92, "RPBE": 1.02}, {"member": "no defect", "note": "In r²SCAN+rVV10 the cell's moment is 5 μB at the upper landing and 1 at the top, so the barrier assumes that the spin changes freely on the way.", "r²SCAN+rVV10": 3.87, "HSE06+rVV10": 4.09, "rev-vdW-DF2": 3.43, "RPBE": 3.26}, {"member": "a single B vacancy", "note": "In r²SCAN+rVV10 the cell's moment is 2 μB at the upper landing and 0 at the top, so the barrier assumes that the spin changes freely on the way. In r²SCAN+rVV10 the opening holds the atom 11.1 eV more tightly than the perfect sheet does, so getting away costs more than passing.", "r²SCAN+rVV10": 1.22, "HSE06+rVV10": 1.21, "rev-vdW-DF2": 1.16, "RPBE": 1.47}, {"member": "a single B vacancy whose 3 rim atoms are replaced by O", "note": "A trap lies on the path, out of which the atom has to climb about 1.9 eV in r²SCAN+rVV10, more than the barrier from above. In r²SCAN+rVV10 the cell's moment is 3 μB at the upper landing and 1 at the top, so the barrier assumes that the spin changes freely on the way.", "r²SCAN+rVV10": 0.9, "HSE06+rVV10": 0.92, "rev-vdW-DF2": 0.6, "RPBE": 0.67}, {"member": "a single N vacancy", "note": "A trap lies on the path, out of which the atom has to climb about 3.2 eV in r²SCAN+rVV10, more than the barrier from above. On the way from below the atom meets a trap, out of which it has to climb about 3.3 eV in r²SCAN+rVV10, more than the barrier from that side. In r²SCAN+rVV10 the opening holds the atom 4.1 eV more tightly than the perfect sheet does, so getting away costs more than passing.", "r²SCAN+rVV10": 2.05, "HSE06+rVV10": 2.24, "rev-vdW-DF2": 2.2, "RPBE": 2.09}, {"member": "a divacancy", "note": "In r²SCAN+rVV10 the opening holds the atom 9.6 eV more tightly than the perfect sheet does, so getting away costs more than passing.", "r²SCAN+rVV10": 0.92, "HSE06+rVV10": 0.98, "rev-vdW-DF2": 0.98, "RPBE": 1.02}, {"member": "a four-atom hole (one B and its three neighbours)", "note": "In r²SCAN+rVV10 the opening holds the atom 3.3 eV more tightly than the perfect sheet does, so getting away costs more than passing.", "r²SCAN+rVV10": 0.02, "HSE06+rVV10": 0.02, "rev-vdW-DF2": 0.02, "RPBE": 0.03}, {"member": "a four-atom hole (one N and its three neighbours)", "note": "From above the atom relaxes as far as it does from below, so no barrier was found on the way in. What holds it back is the depth of its minimum. In r²SCAN+rVV10 the opening holds the atom 13.6 eV more tightly than the perfect sheet does, so getting away costs more than passing.", "r²SCAN+rVV10": 0.0}, {"member": "a four-atom hole (one N and its three neighbours) whose 6 rim atoms are replaced by O", "r²SCAN+rVV10": 0.58, "HSE06+rVV10": 0.55, "rev-vdW-DF2": 0.53, "RPBE": 0.98}, {"member": "a four-atom hole (one N and its three neighbours) whose 6 rim atoms each carry one H", "r²SCAN+rVV10": 0.9, "HSE06+rVV10": 0.93, "rev-vdW-DF2": 0.71, "RPBE": 0.77}, {"member": "a six-atom hole (one ring)", "note": "From above the atom relaxes as far as it does from below, so no barrier was found on the way in. What holds it back is the depth of its minimum. In r²SCAN+rVV10 the opening holds the atom 7.4 eV more tightly than the perfect sheet does, so getting away costs more than passing.", "r²SCAN+rVV10": 0.0}, {"member": "a six-atom hole (one ring) whose 6 rim atoms each carry one H", "note": "A trap lies on the path, out of which the atom has to climb about 0.5 eV in r²SCAN+rVV10, more than the barrier from above. In r²SCAN+rVV10 the opening holds the atom 0.9 eV more tightly than the perfect sheet does, so getting away costs more than passing.", "r²SCAN+rVV10": 0.08, "HSE06+rVV10": 0.08, "rev-vdW-DF2": 0.1, "RPBE": 0.12}], "agreement": {"margin": 0.1, "all methods": {"on_each_member's_sign": {"agree": 9, "disagree": 0, "too_close_to_tell": 2}, "on_each_pair's_order": {"agree": 43, "disagree": 2, "too_close_to_tell": 10}}, "HSE06+rVV10 against r²SCAN+rVV10": {"on_each_member's_sign": {"agree": 9, "disagree": 0, "too_close_to_tell": 2}, "on_each_pair's_order": {"agree": 47, "disagree": 0, "too_close_to_tell": 8}, "mean_difference": 0.0482, "mean_absolute_difference_as_percent_of_the_mean_size": 5.8, "mean_absolute_difference_in_changes_between_members_as_percent_of_their_mean_size": 9.4}, "rev-vdW-DF2 against r²SCAN+rVV10": {"on_each_member's_sign": {"agree": 9, "disagree": 0, "too_close_to_tell": 2}, "on_each_pair's_order": {"agree": 46, "disagree": 0, "too_close_to_tell": 9}, "mean_difference": -0.0773, "mean_absolute_difference_as_percent_of_the_mean_size": 9.7, "mean_absolute_difference_in_changes_between_members_as_percent_of_their_mean_size": 16.1}, "RPBE against r²SCAN+rVV10": {"on_each_member's_sign": {"agree": 9, "disagree": 0, "too_close_to_tell": 2}, "on_each_pair's_order": {"agree": 43, "disagree": 2, "too_close_to_tell": 10}, "mean_difference": 0.00455, "mean_absolute_difference_as_percent_of_the_mean_size": 14.7, "mean_absolute_difference_in_changes_between_members_as_percent_of_their_mean_size": 24.5}}}, {"quantity": "the atom's binding energy in the deepest minimum that was found at the opening with the sheet's atoms in their places, from the free atom (positive where it binds), in eV", "methods_and_checks": ["Plane-wave PAW DFT in our DFT code, on a neutral, free-standing sheet. r²SCAN+rVV10 (in TaS₂ and NbS₂, rev-vdW-DF2) relaxed the minima and paths, which the learned potential PET-MAD-S 1.6 proposed, and the other functionals are single points at its structures. The barriers are unchecked, as we found no measured one for a metal's passage through a known opening. Against related measurements, mostly on supported sheets or bulk crystals, r²SCAN+rVV10 missed two of our marks. Taking a top under the free atom's energy plus 0.3 eV as passable, it gave 4 of 5 reported outcomes (3 of them inferred with DFT's help), but not the only one that was blocked, Au at bilayer silica. For K on graphene it gave a binding 46% (0.46 eV) stronger, and a height just over 7% lower, than those on graphite, against marks of 25% and 7%. It met our marks on 6 bond lengths in graphene's holes (1.2% off on average; 4 are EXAFS fits of N-doped carbon powders) and on adatoms' sites and magnetism (5 of 6 right, but not Co's site). The search can miss a lower path or minimum. A second one, with other random starts and twice the effort, moved 5 of 58 random cases' barriers by over 0.1 eV: one down by 0.4 eV (53%), and four up by 8 to 14%. Another learned potential led DFT to a barrier over 0.1 eV lower in 2 of 27 (by 4 to 5%), and to such a deeper minimum in 1 of 28 (by 7% of its binding). Cells about twice as large moved 10 barriers by 0.05 eV on average (1.5% of their mean, but 45% of the smallest), and their binding energies by up to 7%, though the cases that depend most on the k-mesh weren't among them. In 4 cases VASP, on the same structures, differed by up to 0.02 eV in the barrier (at most 8%) and up to 0.13 eV in the binding energy (29% of that one)."], "members": [{"member": "a 21.8° tilt boundary of pentagons and heptagons, with B–B bonds", "r²SCAN+rVV10": 1.88, "HSE06+rVV10": 1.6, "rev-vdW-DF2": 1.99, "RPBE": 1.51}, {"member": "a 21.8° tilt boundary of pentagons and heptagons, with N–N bonds", "r²SCAN+rVV10": 4.9, "HSE06+rVV10": 4.41, "rev-vdW-DF2": 4.88, "RPBE": 4.64}, {"member": "no defect", "r²SCAN+rVV10": 0.8, "HSE06+rVV10": 0.68, "rev-vdW-DF2": 0.67, "RPBE": 0.1}, {"member": "a single B vacancy", "r²SCAN+rVV10": 11.85, "HSE06+rVV10": 12.05, "rev-vdW-DF2": 11.76, "RPBE": 10.98}, {"member": "a single B vacancy whose 3 rim atoms are replaced by O", "note": "In its deepest minimum the guest has opened a bond of the sheet, and pushed one O 2.5 Å from its site. That minimum still counts, as each atom keeps at least half of its bonds.", "r²SCAN+rVV10": 2.24, "HSE06+rVV10": 1.96, "rev-vdW-DF2": 2.39, "RPBE": 1.75}, {"member": "a single N vacancy", "note": "In r²SCAN+rVV10 a minimum with an atom of the sheet out of its place lies 1.26 eV deeper.", "r²SCAN+rVV10": 4.88, "HSE06+rVV10": 4.97, "rev-vdW-DF2": 5.07, "RPBE": 4.28}, {"member": "a divacancy", "r²SCAN+rVV10": 10.37, "HSE06+rVV10": 10.51, "rev-vdW-DF2": 10.13, "RPBE": 9.3}, {"member": "a four-atom hole (one B and its three neighbours)", "r²SCAN+rVV10": 4.12, "HSE06+rVV10": 3.83, "rev-vdW-DF2": 4.1, "RPBE": 3.38}, {"member": "a four-atom hole (one N and its three neighbours)", "r²SCAN+rVV10": 14.38, "HSE06+rVV10": 14.24, "rev-vdW-DF2": 12.97, "RPBE": 11.9}, {"member": "a four-atom hole (one N and its three neighbours) whose 6 rim atoms are replaced by O", "r²SCAN+rVV10": 1.2, "HSE06+rVV10": 0.92, "rev-vdW-DF2": 1.01, "RPBE": 0.28}, {"member": "a four-atom hole (one N and its three neighbours) whose 6 rim atoms each carry one H", "note": "In r²SCAN+rVV10 a minimum with an atom of the sheet out of its place lies 2.25 eV deeper.", "r²SCAN+rVV10": 1.08, "HSE06+rVV10": 0.97, "rev-vdW-DF2": 1.04, "RPBE": 0.33}, {"member": "a six-atom hole (one ring)", "r²SCAN+rVV10": 8.17, "HSE06+rVV10": 8.03, "rev-vdW-DF2": 8.03, "RPBE": 7.5}, {"member": "a six-atom hole (one ring) whose 6 rim atoms each carry one H", "note": "In r²SCAN+rVV10 a minimum with an atom of the sheet out of its place lies 0.16 eV deeper.", "r²SCAN+rVV10": 1.66, "HSE06+rVV10": 1.43, "rev-vdW-DF2": 1.55, "RPBE": 0.98}], "agreement": {"margin": 0.1, "all methods": {"on_each_member's_sign": {"agree": 12, "disagree": 0, "too_close_to_tell": 1}, "on_each_pair's_order": {"agree": 76, "disagree": 1, "too_close_to_tell": 1}}, "HSE06+rVV10 against r²SCAN+rVV10": {"on_each_member's_sign": {"agree": 13, "disagree": 0}, "on_each_pair's_order": {"agree": 76, "disagree": 0, "too_close_to_tell": 2}, "mean_difference": -0.148, "mean_absolute_difference_as_percent_of_the_mean_size": 4.1, "mean_absolute_difference_in_changes_between_members_as_percent_of_their_mean_size": 4.3}, "rev-vdW-DF2 against r²SCAN+rVV10": {"on_each_member's_sign": {"agree": 13, "disagree": 0}, "on_each_pair's_order": {"agree": 76, "disagree": 0, "too_close_to_tell": 2}, "mean_difference": -0.149, "mean_absolute_difference_as_percent_of_the_mean_size": 4.2, "mean_absolute_difference_in_changes_between_members_as_percent_of_their_mean_size": 6.7}, "RPBE against r²SCAN+rVV10": {"on_each_member's_sign": {"agree": 12, "disagree": 0, "too_close_to_tell": 1}, "on_each_pair's_order": {"agree": 76, "disagree": 0, "too_close_to_tell": 2}, "mean_difference": -0.815, "mean_absolute_difference_as_percent_of_the_mean_size": 15.7, "mean_absolute_difference_in_changes_between_members_as_percent_of_their_mean_size": 9.8}}}]}